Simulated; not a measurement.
{"formula": "Sr2CuWO6", "space_group": "I4/m", "property": "infrared spectrum", "method": {"name": "r²SCAN, from the harmonic vibrations at Γ and the Born charges, with those charges from Berry phases, and with the electronic permittivity in HSE06", "program": "dft", "known_error": "In our tests of r²SCAN on 200 measured infrared and Raman lines of 41 crystals, half of the frequencies were within 1.6% and nine in ten within 7%, soft ones worst, but no intensity was compared with a measurement; none of those tests was on a magnet."}, "notes": ["In our tests HSE06's electronic permittivity was 5% below the measured one in MnO, and 7 to 25% below PBEsol+U's in four oxides.", "By symmetry, the optical modes are 3Ag + 3Bg + 3Eg, seen in Raman spectra alone; 4Au + 5Eu, seen in infrared spectra alone; and Bu, seen in neither.", "The magnetic order has less symmetry than the atoms, and the modes are averaged over its domains, so any splitting that it causes is left out.", "The lines are at their harmonic, transverse frequencies. Stability away from Γ wasn't calculated. Intensities are areas, averaged over directions and for a mole of the formula as it's written. A relative one has the largest as 100, and is null where symmetry forbids the line. Brackets give the direction of the field that is absorbed. Only the main shares of the kinetic energy are given. A line with no motion named may still stretch bonds.", "The values leave out spin–orbit coupling.", "The remaining notes are on the crystal's structure and ground state.", "r²SCAN can choose the wrong magnetic order, or give one to a crystal that really has none."], "caution": "The crystal's structure or ground state is in some doubt; see the notes after the results.", "structure": {"cell": {"a": 5.391, "c": 8.543}, "sites": [["Sr", "4d", 0, 0.5, 0.25], ["Cu", "2a", 0, 0, 0], ["W", "2b", 0, 0, 0.5], ["O", "4e", 0, 0, 0.2753], ["O", "8h", 0.2062, 0.3, 0]], "relaxed_in": "r²SCAN", "starting_structure": "a measured one from the Crystallography Open Database"}, "values": {"infrared_active_lines": 9, "strongest_line_cm-1": 622, "its_intensity_km_per_mol": 3472, "total_intensity_km_per_mol": 10850, "highest_polar_longitudinal_frequency_cm-1": 789, "lines": [{"frequency_cm-1": 72, "symmetry": "Eg", "relative_intensity": null, "raman_active": true, "kinetic_energy": "O 100%"}, {"frequency_cm-1": 125, "symmetry": "Bg", "relative_intensity": null, "raman_active": true, "kinetic_energy": "Sr 100%"}, {"frequency_cm-1": 130, "symmetry": "Eu (⊥ c)", "relative_intensity": 11, "raman_active": false, "kinetic_energy": "Sr 66%, W 17%"}, {"frequency_cm-1": 143, "symmetry": "Eg", "relative_intensity": null, "raman_active": true, "kinetic_energy": "Sr 100%"}, {"frequency_cm-1": 146, "symmetry": "Au (∥ c)", "relative_intensity": 14, "raman_active": false, "kinetic_energy": "Sr 61%, W 21%, O 17%"}, {"frequency_cm-1": 155, "symmetry": "Au (∥ c)", "relative_intensity": 5, "raman_active": false, "kinetic_energy": "Cu 87%", "motion": "stretches Cu–O"}, {"frequency_cm-1": 212, "symmetry": "Ag", "relative_intensity": null, "raman_active": true, "kinetic_energy": "O 100%"}, {"frequency_cm-1": 215, "symmetry": "Eu (⊥ c)", "relative_intensity": 35, "raman_active": false, "kinetic_energy": "O 77%, Cu 21%"}, {"frequency_cm-1": 266, "symmetry": "Bu", "relative_intensity": null, "raman_active": false, "kinetic_energy": "O 100%"}, {"frequency_cm-1": 274, "symmetry": "Eu (⊥ c)", "relative_intensity": 16, "raman_active": false, "kinetic_energy": "Cu 40%, O 30%, W 29%"}, {"frequency_cm-1": 305, "symmetry": "Eu (⊥ c)", "relative_intensity": 61, "raman_active": false, "kinetic_energy": "O 67%, Cu 19%"}, {"frequency_cm-1": 317, "symmetry": "Au (∥ c)", "relative_intensity": 38, "raman_active": false, "kinetic_energy": "O 64%, W 36%"}, {"frequency_cm-1": 427, "symmetry": "Eg", "relative_intensity": null, "raman_active": true, "kinetic_energy": "O 100%"}, {"frequency_cm-1": 453, "symmetry": "Bg", "relative_intensity": null, "raman_active": true, "kinetic_energy": "O 100%"}, {"frequency_cm-1": 586, "symmetry": "Au (∥ c)", "relative_intensity": 33, "raman_active": false, "kinetic_energy": "O 95%", "motion": "stretches W–O and Cu–O"}, {"frequency_cm-1": 589, "symmetry": "Bg", "relative_intensity": null, "raman_active": true, "kinetic_energy": "O 100%", "motion": "stretches W–O and Cu–O"}, {"frequency_cm-1": 594, "symmetry": "Ag", "relative_intensity": null, "raman_active": true, "kinetic_energy": "O 100%", "motion": "stretches W–O and Cu–O"}, {"frequency_cm-1": 622, "symmetry": "Eu (⊥ c)", "relative_intensity": 100, "raman_active": false, "kinetic_energy": "O 97%", "motion": "stretches W–O and Cu–O"}, {"frequency_cm-1": 842, "symmetry": "Ag", "relative_intensity": null, "raman_active": true, "kinetic_energy": "O 100%", "motion": "stretches W–O and Cu–O"}]}, "ground_state": {"method": "r²SCAN", "program": "dft", "energy_above_hull_meV_per_atom": 24, "magnetic_order": "antiferromagnetic"}, "notes_on_the_results": {"notes": ["The Born charges, as means over directions and each element's atoms, are 2.57 for Sr, 2.58 for Cu, 7.82 for W and −2.59 for O.", "The remaining notes are on the crystal's structure and ground state.", "Learned potentials relaxed some other structures of this formula and put them higher, and DFT didn't calculate them, so one may still be lower.", "Without a U, the gap in r²SCAN of a compound with moments on an open d shell can be several times too narrow."]}, "run_times": {"this_property": ["r²SCAN finite-difference Γ-point phonons with their ground state (20 atoms, 108 k-points, spin-polarised): 49 min on 16 vCPUs (Intel Xeon).", "r²SCAN single point with Berry-phase polarisation, 31 runs (20 atoms, 196 k-points, spin-polarised): 2.1 to 4.2 min each on 16 vCPUs, summing to 99 min.", "HSE06 single point (20 atoms, 32 k-points, spin-polarised): 57 s on 16 vCPUs (AMD EPYC).", "HSE06 DFPT permittivity and Born charges with their ground state (20 atoms, 32 k-points, spin-polarised): 12 min on 32 vCPUs (AMD EPYC).", "Together these used 46 vCPU-hours."]}}